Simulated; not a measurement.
{"reaction": "[MoO₃(OH)]⁻ + C₃H₆O₃ ⇌ [MoO₂(C₃H₄O₃)(OH)(H₂O)]⁻", "what": "Exchange of hydroxide, oxide or water for C₃H₆O₃, to give Mo(VI) with 1 × L-lactate, at a net charge of −1", "ligand": {"name": "L-lactate", "as_a_neutral_molecule": "C₃H₆O₃", "SMILES_without_its_movable_protons,_and_with_its_donors_numbered": "[O-:1][C@@H](C)C([O-:2])=[O:3]"}, "about": "An equilibrium in water at 25 °C and infinite dilution, of the sort that decides what wet etches, cleans and polishes dissolve and keep in solution. A complex here has one central atom, and is given in its lowest form found, with whatever number of bound waters that has. Ions and ligands are crossed to fill series, so many of these species would really precipitate, polymerise or react further, or form too slowly to be seen, and none of that is considered.", "series": ["Exchange of hydroxide, oxide or water for C₃H₆O₃, to give M(VI) with 1 × L-lactate, at a net charge of −1", "Exchange of hydroxide, oxide or water for L, with a charge of 0, to give Mo(VI) with 1 × L, at a net charge of −1", "Exchange of hydroxide, oxide or water for C₃H₆O₃, to give Mo(VI) with n × L-lactate, at a net charge of −1", "Exchange of hydroxide, oxide or water for C₃H₆O₃, to give Mo(VI) with 1 × L-lactate, at a net charge of q"], "method": {"solvent": "There are two models of the water, both inside a continuum. The fuller one gives each solute 12 explicit outer waters, beyond any that are bound to its centre. The other has no outer waters. The continuum has no hydrogen bonds, and hydrates small or highly charged ions too weakly, so without outer waters a reaction that neutralises charge is often too favourable by many powers of ten.", "structures": "The learned potential OrbMol-v2, with a cheap continuum and corrections from DFT, searched the number of bound waters, the donors, the protons' places, the shape and the conformation. The lowest forms were then relaxed in B3LYP-D4 by PySCF, in C-PCM water with SMD's radii, with def2-SVP on H to F, def2-TZVP on heavier atoms (less the main groups' f functions), and diffuse functions on N, chalcogens and halogens. They were ranked by their free energy in ωB97M-V, the main method, less 8 kJ/mol for each bound water, which is our estimate of its gain from outer waters. The lowest was given outer waters, as were any close second and any likely form with one or two more bound waters, which may last only among outer ones. The lowest of those was then taken, by that method and the potential's vibrations, or by DFT's own where those were in doubt. It's used in every method. The model with no outer waters uses the form from which that cluster was begun, which needn't be its own lowest. Except under its clusters, a species is described below as it is with no outer waters.", "outer_waters": "The learned potential searched about 250 arrangements of the outer waters on that form, and B3LYP-D4 relaxed the whole of the likeliest cluster in which the solute keeps its protons and ligands. Its vibrations are from one-sided differences of DFT's forces, less the potential's estimate of their anharmonic error. A solute X has the chemical potential of X(H₂O)₁₂, less that of (H₂O)₁₂ at a twelfth of the liquid's concentration. One minimum so stands for the liquid's many arrangements. Bound waters may come off as it relaxes, which leaves more than 12 outer ones, and those further ones are subtracted at water's own chemical potential. The solute's conformation isn't searched again among the waters, so it may keep an inner hydrogen bond that they would really open. A free ligand, or an ion with only water's ligands, usually has the mean of two or three independent searches. Any CCSD(T) value with outer waters is ωB97M-V's, plus what CCSD(T) changes in the reaction without them, in which each proton is for this counted as H₃O⁺ less H₂O. There is none if a species has another form among the waters.", "free_energies": "All methods share the terms for nuclear motion: a rigid rotor with B3LYP-D4's unscaled harmonic vibrations, from differences of its forces, with Grimme's free-rotor entropy for modes under about 100 cm⁻¹. Small imaginary wavenumbers, which waters' nearly free turns often give, count as real. The terms include the spin's multiplicity and the symmetry number, which for a complex and its clusters is that of its donors on the nearest ideal polyhedron, halved if it's chiral and its ligand isn't. A linear complex has the whole molecule's, if that is larger. Other forms, conformers and orbital degeneracy aren't counted. Solutes are at 1 mol/L, and water is the pure liquid.", "stand_ins": "So it searched again, with a closed-shell element standing in for the centre, for the forms and outer waters of [MoO₃(OH)]⁻, and for the forms and outer waters of [MoO₂(C₃H₄O₃)(OH)(H₂O)]⁻. DFT relaxed both results with the real element, and the second was taken if it was clearly lower or a new form.", "energies": "Final energies are single points by PySCF, in the def2-TZVPD basis with density fitting, in SMD's continuum of water at 25 °C, with SMD18's radii for Br and I and at least 2 Å for each metal. Elements past Kr have def2's scalar-relativistic core potentials, and there is no other relativity, no spin–orbit coupling and no counterpoise correction. The second continuum is C-PCM, with 1.2 times the van der Waals radii (1.32 Å for H, and at least 2.4 Å for metals) and no surface tensions. The values in a vacuum are on the same structures. There most ions with two or more negative charges don't bind their last electrons, which only the basis holds in. CCSD(T) is a composite estimate of its basis limit in a vacuum, with ωB97M-V's solvation energy added: Hartree–Fock in quadruple zeta, MP2's correlation extrapolated from triple and quadruple zeta (both by PySCF), and Psi4's DLPNO-CCSD(T) less its local MP2 in triple zeta, with its normal cut-offs, but for a tight one on pairs and looser ones on triples. The bases are jun-cc-pV(n+d)Z for H, B to F and Al to Cl, cc-pwCVnZ for the d block, and aug-cc-pwCVnZ less its highest diffuse shell for the heavier p block, with core potentials from Cu on. The d block's outer cores and the heavier p block's d shells are correlated, and other cores are frozen. On 14 small reactions of ours, the local approximation was 0.014 eV (0.6% of their mean size) from canonical CCSD(T) on average, and at most 0.04 eV (3%), and bound every complex a little too weakly. The local approximation can err more for a metal's oxo ions than for other species. On seven such reactions it was within 0.04 eV of canonical CCSD(T) for four, and off by 1.0, 2.2 and 2.3 powers of ten for the rest, the last being for HMnO₄'s pKa with no outer waters, which it puts at −2.0 against the canonical −4.3 (about 50% off).", "water": "With outer waters, a water molecule's chemical potential is the step from (H₂O)₁₂ to (H₂O)₁₃, by the means of about 16 searches of each. Without them, it's that of one molecule in the continuum, at 55.34 mol/L.", "properties": "Charges, spins and Wiberg's bond orders are of ωB97M-V's orbitals in SMD, in intrinsic atomic orbitals that are built on the free atoms' Hartree–Fock orbitals. The frontier levels are that calculation's too, where the lowest empty one is often a diffuse state, and the dipole is about the centre of mass.", "tests": "Of 464 species that were searched again with twice the starts, 13 came out over 14 kJ/mol lower with outer waters, which is 2.5 powers of ten in a constant, and 13 as much higher. The largest fall was 25 kJ/mol. Of 925 searches of outer waters on ions that had several, 1 ended over 25 kJ/mol above their middle one, or the lower of two. Such a stray is left out, but wouldn't be noticed in a complex with a ligand, which nearly always has only one. In 189 reactions with no outer waters, ωB97M-V/def2-QZVPPD was 2.9 kJ/mol from the main method on average (4.2% of their free energies' mean size). In 189 reactions with no outer waters, ωB97M-V by Psi4 was 0.9 kJ/mol from the main method on average (1.3% of their free energies' mean size).", "runs": "The runs below include those on rival forms, whose warnings needn't apply to the forms that are used."}, "results": [{"model": "with 12 outer waters", "equation": "[MoO₃(OH)]⁻ + C₃H₆O₃ ⇌ [MoO₂(C₃H₄O₃)(OH)(H₂O)]⁻", "known_error": "We found too few measured constants of this sort to check it. As a rough guide, this is the check of our binding constants. Against 553 binding constants that were measured, or follow from measured constants, ωB97M-V's values with 12 outer waters were 2.5 powers of ten off on average (50% of their mean size), with a mean error of +1.8.", "scatter": "Independent searches of one solute's outer waters scatter by about 6 kJ/mol, which here is a standard deviation of about 1.3 in the value.", "log₁₀ K of exchange": {"ωB97M-V": 3.1, "PBE0-D3(BJ)": 0.8, "r²SCAN-D4": 3.1, "CCSD(T)": 2.7}, "agreement": "The 4 methods agree in sign, and span 2.3, or 74% of ωB97M-V's value. They share the structures and the model of the water, whose errors aren't in that spread."}, {"model": "with no outer waters", "equation": "[MoO₃(OH)]⁻ + C₃H₆O₃ ⇌ [MoO₂(C₃H₄O₃)(OH)(H₂O)]⁻", "known_error": "We found too few measured constants of this sort to check it. As a rough guide, this is the check of our binding constants. Against 553 binding constants that were measured, or follow from measured constants, ωB97M-V's values with no outer waters were 9.3 powers of ten off on average (185% of their mean size), with a mean error of +9.3.", "log₁₀ K of exchange": {"ωB97M-V": 1.7, "PBE0-D3(BJ)": 0.6, "r²SCAN-D4": 2.9, "LC-ωPBE-D3(BJ)": 1.5, "CCSD(T)": 1.2}, "agreement": "The 5 methods agree in sign, and span 2.3, or 135% of ωB97M-V's value. They share the structures and the model of the water, whose errors aren't in that spread.", "in_another_continuum": {"ωB97M-V in C-PCM": 3.4}}], "free_energy's_parts_kJ_per_mol": {"ωB97M-V energy in a vacuum": -105.1, "ωB97M-V SMD solvation": 48.9, "B3LYP-D4 nuclear motion, with spin and symmetry": 46.6, "total with no outer waters": -9.6, "ωB97M-V change to the model with outer waters": -8.2, "total with 12 outer waters": -17.8}, "species": [{"species": "[MoO₃(OH)]⁻", "spin": "singlet", "coordination_number": 4, "shape": "tetrahedral", "bonds_to_the_centre": [{"donor": "O", "B3LYP-D4_lengths_Å": [1.736, 1.738, 1.738], "ωB97M-V_bond_orders": [1.5, 1.48, 1.48]}, {"donor": "OH", "B3LYP-D4_lengths_Å": [1.916], "ωB97M-V_bond_orders": [0.71]}], "ωB97M-V_charges_e": {"Mo": 1.88, "O, on average": -0.81, "OH": -0.45}, "most_positive_proton": {"on": "O", "ωB97M-V_charge_e": 0.415, "B3LYP-D4_bond_length_Å": 0.972}, "ωB97M-V_levels_eV": {"highest filled": -10.364, "lowest empty": 0.836}, "ωB97M-V_dipole_D": 4.85, "ωB97M-V_SMD_solvation_energy_kJ_per_mol": -283.3, "CCSD_T1_diagnostic": 0.0261, "B3LYP-D4_zero_point_energy_kJ_per_mol": 55.8, "symmetry_number": 3, "searched": {"relaxations by the learned potential": 528, "constitutions ranked by DFT": 25, "forms that DFT began to relax": 13}, "its_clusters_with_outer_waters": [{"hydrogen_bonds_given_to_the_outer_waters": 1, "hydrogen_bonds_taken_from_them": 7, "ωB97M-V_charge_on_them_e": -0.24, "B3LYP-D4_bonds_to_the_centre_Å": {"O": [1.742, 1.743, 1.754], "OH": [1.863]}, "ωB97M-V_chemical_potential_less_that_with_no_outer_waters_kJ_per_mol": 3.2}, {"hydrogen_bonds_given_to_the_outer_waters": 1, "hydrogen_bonds_taken_from_them": 6, "ωB97M-V_charge_on_them_e": -0.2, "B3LYP-D4_bonds_to_the_centre_Å": {"O": [1.74, 1.747, 1.747], "OH": [1.873]}, "ωB97M-V_chemical_potential_less_that_with_no_outer_waters_kJ_per_mol": 5.3}, {"hydrogen_bonds_given_to_the_outer_waters": 1, "hydrogen_bonds_taken_from_them": 6, "ωB97M-V_charge_on_them_e": -0.19, "B3LYP-D4_bonds_to_the_centre_Å": {"O": [1.739, 1.747, 1.748], "OH": [1.872]}, "ωB97M-V_chemical_potential_less_that_with_no_outer_waters_kJ_per_mol": 5.3}]}, {"species": "C₃H₆O₃", "spin": "singlet", "the_ligands'_movable_protons_are_on": {"alcohol O": 1, "carboxyl O": 1}, "most_positive_proton": {"on": "O", "ωB97M-V_charge_e": 0.423, "B3LYP-D4_bond_length_Å": 0.983}, "ωB97M-V_most_negative_donor's_charge_e": -0.63, "ωB97M-V_levels_eV": {"highest filled": -10.341, "lowest empty": 0.957}, "ωB97M-V_dipole_D": 5.71, "ωB97M-V_SMD_solvation_energy_kJ_per_mol": -52.0, "CCSD_T1_diagnostic": 0.0137, "B3LYP-D4_zero_point_energy_kJ_per_mol": 247.4, "symmetry_number": 1, "searched": {"relaxations by the learned potential": 132, "constitutions ranked by DFT": 1, "forms that DFT began to relax": 4}, "its_clusters_with_outer_waters": [{"hydrogen_bonds_given_to_the_outer_waters": 2, "hydrogen_bonds_taken_from_them": 3, "ωB97M-V_charge_on_them_e": 0.04, "ωB97M-V_chemical_potential_less_that_with_no_outer_waters_kJ_per_mol": 10.1}, {"hydrogen_bonds_given_to_the_outer_waters": 2, "hydrogen_bonds_taken_from_them": 3, "ωB97M-V_charge_on_them_e": 0.05, "ωB97M-V_chemical_potential_less_that_with_no_outer_waters_kJ_per_mol": 19.7}, {"hydrogen_bonds_given_to_the_outer_waters": 2, "hydrogen_bonds_taken_from_them": 3, "ωB97M-V_charge_on_them_e": 0.04, "ωB97M-V_chemical_potential_less_that_with_no_outer_waters_kJ_per_mol": 4.3}]}, {"species": "[MoO₂(C₃H₄O₃)(OH)(H₂O)]⁻", "spin": "singlet", "coordination_number": 6, "shape": "distorted octahedral", "opposite_each_other": ["H₂O and O", "O and carboxyl O of C₃H₄O₃"], "bonds_to_the_centre": [{"donor": "alcohol O of C₃H₄O₃", "B3LYP-D4_lengths_Å": [1.93], "ωB97M-V_bond_orders": [0.73]}, {"donor": "carboxyl O of C₃H₄O₃", "B3LYP-D4_lengths_Å": [2.186], "ωB97M-V_bond_orders": [0.31]}, {"donor": "O", "B3LYP-D4_lengths_Å": [1.714, 1.72], "ωB97M-V_bond_orders": [1.65, 1.65]}, {"donor": "OH", "B3LYP-D4_lengths_Å": [1.933], "ωB97M-V_bond_orders": [0.73]}, {"donor": "H₂O", "B3LYP-D4_lengths_Å": [2.549], "ωB97M-V_bond_orders": [0.12]}], "ωB97M-V_charges_e": {"Mo": 1.86, "C₃H₄O₃": -1.16, "O, on average": -0.67, "OH": -0.44, "H₂O": 0.08}, "most_positive_proton": {"on": "O", "ωB97M-V_charge_e": 0.422, "B3LYP-D4_bond_length_Å": 0.97}, "ωB97M-V_levels_eV": {"highest filled": -9.802, "lowest empty": 0.386}, "ωB97M-V_dipole_D": 7.15, "ωB97M-V_SMD_solvation_energy_kJ_per_mol": -286.5, "CCSD_T1_diagnostic": 0.0218, "B3LYP-D4_zero_point_energy_kJ_per_mol": 305.3, "symmetry_number": 1, "searched": {"relaxations by the learned potential": 352, "constitutions ranked by DFT": 61, "forms that DFT began to relax": 18}, "other_forms": [{"form": "[MoO₂(C₃H₄O₃)(OH)]⁻", "spin": "singlet", "shape": "trigonal bipyramidal", "donors": {"alcohol O of C₃H₄O₃": 1, "carboxyl O of C₃H₄O₃": 1, "O": 2, "OH": 1}, "free_energy_above_it_with_no_outer_waters_kJ_per_mol": {"ωB97M-V": -2.9, "PBE0-D3(BJ)": -6.8, "r²SCAN-D4": 0.6, "LC-ωPBE-D3(BJ)": -6.9}}, {"form": "[MoO₂(C₃H₅O₃)(OH)₂]⁻", "spin": "singlet", "shape": "octahedral", "donors": {"alcohol OH of C₃H₅O₃": 1, "carboxyl O of C₃H₅O₃": 1, "OH": 2, "O": 2}, "the_ligands'_movable_protons_are_on": {"alcohol O, bound to the centre": 1}, "free_energy_above_it_with_no_outer_waters_kJ_per_mol": {"ωB97M-V": 28.0, "PBE0-D3(BJ)": 32.0, "r²SCAN-D4": 32.1, "LC-ωPBE-D3(BJ)": 27.9}}], "B3LYP-D4_harmonic_wavenumbers_cm⁻¹": "57 67 128 142 161 171 185 196 229 236 248 259 262 279 306 343 380 401 439 485 549 584 606 646 743 776 868 885 945 952 1057 1124 1129 1294 1319 1365 1387 1441 1446 1586 1656 3010 3041 3131 3137 3761 3782 3841", "B3LYP-D4_atoms_Å": "Mo 0.000 0.000 0.000; O 0.044 0.102 1.927; C 0.362 -0.971 2.787; C -0.656 -1.093 3.916; C 0.469 -2.250 1.946; O 0.318 -2.053 0.680; O 0.695 -3.350 2.463; H 1.368 -0.797 3.215; H -1.659 -1.305 3.515; H -0.368 -1.906 4.599; H -0.692 -0.155 4.489; O -0.866 1.456 -0.296; O -0.550 -0.982 -1.571; O 1.635 0.352 -0.378; O -2.312 -0.853 0.650; H -0.328 -1.927 -1.578; H -2.994 -0.508 0.053; H -2.559 -0.518 1.527", "forms_compared_with_outer_waters": {"about": "Each is from its own search, and as DFT left it. Their free energies are by ωB97M-V and the learned potential's vibrations, and are unsure by about 10 kJ/mol. ", "forms": [{"form": "[MoO₂(C₃H₄O₃)(OH)(H₂O)]⁻", "spin": "singlet", "shape": "octahedral", "donors": {"alcohol O of C₃H₄O₃": 1, "carboxyl O of C₃H₄O₃": 1, "O": 2, "OH": 1, "H₂O": 1}, "free_energy_kJ_per_mol": 0}, {"form": "[MoO₂(C₃H₄O₃)(OH)]⁻", "spin": "singlet", "shape": "trigonal bipyramidal", "donors": {"alcohol O of C₃H₄O₃": 1, "carboxyl O of C₃H₄O₃": 1, "O": 2, "OH": 1}, "free_energy_kJ_per_mol": 12}]}, "its_clusters_with_outer_waters": [{"hydrogen_bonds_given_to_the_outer_waters": 3, "hydrogen_bonds_taken_from_them": 7, "ωB97M-V_charge_on_them_e": -0.16, "B3LYP-D4_bonds_to_the_centre_Å": {"alcohol O of C₃H₄O₃": [1.929], "carboxyl O of C₃H₄O₃": [2.15], "O": [1.714, 1.747], "OH": [1.907], "H₂O": [2.515]}, "ωB97M-V_chemical_potential_less_that_with_no_outer_waters_kJ_per_mol": 7.7}], "the_first_cluster's_B3LYP-D4_atoms_Å": "Mo 0.000 0.000 0.000; O -0.123 -0.073 1.924; C 0.148 -1.231 2.684; C -0.787 -1.359 3.878; C 0.084 -2.428 1.732; O -0.016 -2.092 0.496; O 0.149 -3.603 2.122; H 1.197 -1.182 3.038; H -1.827 -1.492 3.548; H -0.493 -2.224 4.490; H -0.722 -0.455 4.501; O -0.606 1.630 -0.165; O -0.450 -0.751 -1.694; O 1.700 0.148 -0.161; O -2.454 -0.487 0.258; H -0.642 -1.730 -1.807; H -2.870 0.165 -0.349; H -2.806 -0.232 1.149; O 2.936 2.296 1.245; H 2.309 2.967 0.884; H 2.645 1.471 0.809; O -2.260 2.811 1.821; H -2.968 3.238 1.281; H -1.675 2.389 1.156; O -3.432 -2.899 -0.600; H -3.129 -2.021 -0.259; H -4.264 -2.719 -1.061; O -3.493 0.487 2.592; H -3.092 1.375 2.416; H -4.447 0.618 2.480; O 0.911 3.964 0.318; H 0.535 4.238 1.184; H 0.358 3.197 0.058; O -3.124 1.703 -1.382; H -2.225 1.883 -1.034; H -2.951 1.313 -2.271; O -0.265 4.335 2.847; H -1.093 3.871 2.565; H -0.544 5.165 3.260; O -2.123 0.369 -3.576; H -2.658 -0.364 -3.916; H -1.497 -0.051 -2.938; O 1.656 2.458 3.765; H 2.146 2.331 2.922; H 0.970 3.118 3.536; O 0.133 -5.079 -0.286; H -0.372 -5.895 -0.152; H 0.119 -4.623 0.589; O -1.146 -3.315 -2.083; H -2.028 -3.236 -1.648; H -0.653 -3.933 -1.494; O -4.219 3.755 0.100; H -3.996 3.056 -0.556; H -5.111 3.535 0.409"}], "run_times": ["a search by a learned potential (OrbMol-v2, with a cheap continuum), with single points by B3LYP-D4 in C-PCM water in PySCF, 3 runs (3 to 15 atoms): 18 to 77 s each on 8 vCPUs (AMD EPYC).", "relaxation of the likeliest forms by B3LYP-D4 in C-PCM water, in PySCF, 6 runs (3 to 12 atoms): 17 to 194 s each on 4 vCPUs (AMD EPYC).", "a search by a learned potential (OrbMol-v2, with a cheap continuum), with single points and forces by B3LYP-D4 in C-PCM water in PySCF, 2 runs (15 to 24 atoms): 166 to 878 s each on 8 vCPUs (AMD EPYC).", "a search by a learned potential (OrbMol-v2, with a cheap continuum and a closed-shell stand-in for the centre), with single points by B3LYP-D4 in C-PCM water in PySCF (15 atoms): 79 s on 8 vCPUs (AMD EPYC).", "a search by a learned potential (OrbMol-v2, with a cheap continuum and a closed-shell stand-in for the centre), with single points and forces by B3LYP-D4 in C-PCM water in PySCF, 2 runs (15 to 24 atoms): 181 to 880 s each on 8 vCPUs (AMD EPYC).", "vibrations by B3LYP-D4 in C-PCM water, in PySCF, 3 runs (3 to 12 atoms): 5 to 168 s each on 4 vCPUs (AMD EPYC).", "def2-TZVPD single points in PySCF, in four functionals in SMD water, and in ωB97M-V also in C-PCM and a vacuum, 13 runs (3 to 18 atoms): 11 to 1,232 s each on 4 vCPUs (AMD EPYC, Intel Xeon).", "a search for forms with more bound waters by a learned potential (OrbMol-v2, with a cheap continuum), with single points by B3LYP-D4 in C-PCM water in PySCF, 2 runs (12 to 21 atoms): 43 to 58 s each on 8 vCPUs (AMD EPYC).", "a search of outer waters by a learned potential (OrbMol-v2, with a cheap continuum), 8 runs (42 to 54 atoms): 484 to 1,425 s each on 32 vCPUs (AMD EPYC, Intel Xeon).", "relaxation with outer waters by B3LYP-D4 in C-PCM water, in PySCF, 13 runs (42 to 54 atoms): 428 to 1,588 s each on 16 vCPUs (AMD EPYC, Intel Xeon).", "a search of outer waters by a learned potential (OrbMol-v2, with a cheap continuum), with a closed-shell stand-in for the centre, 5 runs (42 to 54 atoms): 408 to 1,315 s each on 32 vCPUs (AMD EPYC, Intel Xeon).", "vibrations with outer waters by B3LYP-D4 in C-PCM water, in PySCF, 8 runs (42 to 54 atoms): 1,650 to 3,224 s each on 32 vCPUs (AMD EPYC, Intel Xeon).", "def2-TZVPD single points in PySCF, in three functionals in SMD water, 7 runs (42 to 51 atoms): 581 to 1,657 s each on 16 vCPUs (AMD EPYC, Intel Xeon).", "relaxation of the likeliest forms by B3LYP-D4 in C-PCM water, in PySCF, 2 runs (18 to 21 atoms): 595 to 729 s each on 8 vCPUs (Intel Xeon).", "vibrations by B3LYP-D4 in C-PCM water, in PySCF, 3 runs (15 to 18 atoms): 198 to 472 s each on 16 vCPUs (AMD EPYC).", "def2-TZVPD single points in PySCF, in three functionals in SMD water (54 atoms): 914 s on 32 vCPUs (Intel Xeon)."]}